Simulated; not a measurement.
{"formula": "YPd6As4", "space_group": "P-6m2", "property": "Bader charges", "method": {"name": "r²SCAN, with Bader's analysis of the density", "program": "our DFT code", "known_error": "In our tests on over 100 crystals, our DFT code's and VASP's mean charges of an element differed by 0.01 e in the median, and by about 0.3 e at most, in perchlorates, where our DFT code's match a calculation with all the electrons."}, "notes": ["Sites are numbered by element in the order of the structure's list, and are given only where an element's atoms differ by 0.05 e or more.", "A Bader charge is not an oxidation state: in a salt it's usually smaller, and in an alloy it also counts how the atoms share the space.", "Our own script averages the atoms' charges, and gives any maximum of the density on a bond between two like atoms of a non-metal or metalloid to those atoms.", "Electrons between the atoms, as in an electride, count as an atom's unless the density has a maximum there."], "structure": {"cell": {"a": 7.381, "c": 3.947}, "sites": [["Y", "1a", 0, 0, 0], ["Pd", "3j", 0.5361, 0.4639, 0], ["Pd", "3k", 0.1961, 0.8039, 0.5], ["As", "1c", "1/3", "2/3", 0], ["As", "3k", 0.8144, 0.1856, 0.5]], "relaxed_in": "r²SCAN", "starting_structure": "a calculated one from the Alexandria database"}, "values": {"mean_charges_e": {"Y": 1.8, "Pd": -0.17, "As": -0.19}, "charges_of_unlike_sites_e": {"Pd1": -0.04, "Pd2": -0.3, "As1": -0.05, "As2": -0.24}, "mean_basin_volumes_Å3": {"Y": 15.5, "Pd": 16.9, "As": 17.3}}, "ground_state": {"method": "r²SCAN", "program": "our DFT code", "energy_above_hull_meV_per_atom": 42, "magnetic_order": "none"}, "run_times": {"this_property": ["Our DFT code, r²SCAN single point with Bader charges (11 atoms, 637 k-points): 41 s on 4 vCPUs (Intel Xeon)."]}}